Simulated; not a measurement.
{"formula": "CsErZnSe3", "space_group": "Cmcm", "property": "relaxed structure and ground state", "method": {"name": "r²SCAN", "program": "VASP 6.6.1", "in_general": "The crystal is relaxed with density functional theory in VASP, a plane-wave PAW code, using r²SCAN, a meta-GGA functional, with spin. DFT starts from a learned potential's guess (PET-MAD or PET-OMat) where that lies near the starting structure, and from the starting structure too where the guess goes far. A few collinear magnetic orders are tried wherever a moment survives, and the relaxation keeps the starting symmetry unless such an order lowers it. All this is at 0 K, for perfectly ordered crystals, without zero-point energy, spin–orbit coupling, a Hubbard U or long-range dispersion forces. VASP gives the energies, forces and stresses, and our own optimiser moves the atoms and the cell, with the stress corrected for the finite cutoff.", "caveats": ["Holding 4f in the core leaves false steps in formation energy. Beyond La's own error against measurement, our sesquioxides in plain r²SCAN are bound too weakly by 0.4 eV for each Pr, 0.2 for Nd and 0.1 for Sm, Gd or Lu, and too strongly by 0.1 for Tb to Er and 0.25 for Tm.", "The steps are smaller in halides and alloys. The energy above competing phases mostly cancels these steps. A frozen 4f shell overstates the lanthanides' contraction. In our r²SCAN tests against measured cells, insulators' volumes were typically 2% too large with Pr or Nd and 1 to 2% too small with Dy to Tm, against 0.5% too large with Y, La or Lu.", "Our PAW files hold the 4f electrons of Er in the core, as those of a trivalent ion, so its 4f moments and levels are left out unless a method treats that shell by name."]}, "notes": ["Er is calculated as trivalent, with its 4f electrons held in the core, so their moment and levels are left out.", "Holding 4f in the core leaves false steps in formation energy. Beyond La's own error against measurement, our sesquioxides in plain r²SCAN are bound too weakly by 0.4 eV for each Pr, 0.2 for Nd and 0.1 for Sm, Gd or Lu, and too strongly by 0.1 for Tb to Er and 0.25 for Tm. The steps are smaller in halides and alloys. The energy above competing phases mostly cancels these steps. A frozen 4f shell overstates the lanthanides' contraction. In our r²SCAN tests against measured cells, insulators' volumes were typically 2% too large with Pr or Nd and 1 to 2% too small with Dy to Tm, against 0.5% too large with Y, La or Lu."], "values": {"volume_Å3_per_atom": 30.04, "density_g_per_cm3": 5.55, "band_gap_eV": 2.68, "least_direct_gap_eV": 2.68, "magnetic_order_without_4f_moments": "none"}, "structure": {"cell": {"a": 4.124, "b": 16.074, "c": 10.878}, "sites": [["Cs", "4c", 0, 0.2578, 0.25], ["Er", "4a", 0, 0, 0], ["Zn", "4c", 0, 0.539, 0.25], ["Se", "4c", 0, 0.9461, 0.25], ["Se", "8f", 0, 0.3844, 0.5578]], "relaxed_in": "r²SCAN", "starting_structure": "a measured one from the Crystallography Open Database", "before_relaxation": {"space_group": "Cmcm", "cell": {"a": 4.117, "b": 15.816, "c": 10.857}, "sites": [["Cs", "4c", 0, 0.2589, 0.25], ["Er", "4a", 0, 0, 0], ["Zn", "4c", 0, 0.5405, 0.25], ["Se", "4c", 0, 0.9456, 0.25], ["Se", "8f", 0, 0.3819, 0.5566]]}}, "measured": ["Measured at 153 K: a = 4.117 Å, b = 15.816 Å and c = 10.857 Å (Mitchell et al., Inorganic Chemistry, 2002; COD 4317674). The relaxed volume is 2.0% larger. In the measured cell, the relaxed fractional coordinates put every atom within 0.05 Å of its measured place."], "notes_on_the_results": {"notes": ["Relaxed CsErZnSe₃: space group Cmcm, 12 atoms in the primitive cell, 30.04 Å³ per atom, 5.55 g/cm³", "Neighbours: Cs has 8 Se (2 at 3.66, 4 at 3.72 and 2 at 3.92 Å). Er has 6 Se at 2.85 Å [ErSe₆ octahedron]. Zn has 4 Se (2 at 2.43 and 2 at 2.55 Å) [ZnSe₄ tetrahedron, angles 107 to 119°]. Se1 has 2 Zn at 2.55 Å (108° apart), 2 Er at 2.85 Å and 2 Cs at 3.66 Å. Se2 has 1 Zn at 2.43 Å, 2 Er at 2.85 Å and 3 Cs (2 at 3.72 and 1 at 3.92 Å). The shortest Er–Zn distance is 3.47 Å.", "Formation energy: −1.658 eV per atom, from bcc Cs (space group Im-3m), hcp Er (space group P6_3/mmc), hcp Zn (space group P6_3/mmc) and trigonal Se (space group P3_121).", "Magnetism: no moments survive from a start with parallel spins. Er's 4f moment is left out, since its 4f electrons are held in the core.", "Band gap (r²SCAN): 2.68 eV, direct, at Γ. The conduction bands are as low at the zone-boundary point k = (0, 1, 0), to within 0.01 eV. Here k is in the reciprocal axes of the conventional cell."]}, "run_times": {"this_calculation": ["The learned potential PET-OMat, first guess at the structure, which DFT may not use (12 atoms): 10 s on 4 vCPUs (AMD EPYC).", "VASP, r²SCAN single point, 2 runs (12 atoms): 5.4 min (81 k-points) and 5.5 min (20 k-points, spin-polarised, light settings) on 4 vCPUs (AMD EPYC).", "The learned potential PET-OMat, finite-difference Hessian to precondition DFT's relaxation (12 atoms): 15 s on 4 vCPUs (AMD EPYC).", "VASP, r²SCAN relaxation (12 atoms, 20 k-points, 3 steps): 4.0 min on 16 vCPUs (AMD EPYC).", "VASP, r²SCAN single point with band energies (12 atoms, 48 k-points, bands at 57 k-points): 6.1 min on 16 vCPUs (AMD EPYC).", "Together these used 3.5 vCPU-hours."]}}